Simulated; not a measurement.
{"property": "formation energy and charge levels of a defect in a 2D semiconductor or insulator", "host": "monolayer MoTe₂ (2H)", "formula": "MoTe2", "defect": "W on a site of Te", "symbol": "W_Te", "series": ["Atoms on a site of Te, in monolayer MoTe₂, with what is put in changing", "Monolayers with W on the site of an anion, with the host changing"], "method": "Plane-wave PAW DFT in our DFT code, on a free-standing monolayer that repeats only in its plane, with no symmetry and no vibrations. r²SCAN+rVV10 made 81 rough relaxations in a cell of 36 sites at one k-point, from different sites, remade bonds, random moves and net spins, and from the lowest neutral shapes among 120 relaxations in the learned potential PET-MAD and in another. r²SCAN+rVV10 relaxed the lowest few at each charge in the main cell of 108 sites at Γ, and HSE06, which has no dispersion here, relaxed the lowest few of those, and each charge's shape at the next. r²SCAN+rVV10 also tried HSE06's lowest. rev-vdW-DF2 relaxed only r²SCAN+rVV10's lowest, or failing that HSE06's. Each of these three functionals has its own lattice, which is held. Forces were brought under 0.025 eV/Å. The charges from −2 to +2 were tried. The screened hybrid is a single point on HSE06's structure. It is r²SCAN with a share of exact exchange that follows the sheet's calculated screening, from 5% at short range to 100% at long range. Spin–orbit coupling is only in the values that name it, which are single points with any moment along the normal. Each listed charge's lowest state in the main cell was tested by our DFT code's search for lower electronic states. A charged cell is corrected to a lone defect by our own form of the dielectric-slab correction (after Komsa and others, Phys. Rev. X 4, 031044), with r²SCAN+rVV10's static polarisabilities and the far atoms' potentials. The large cell has 243 sites.", "lab_check_and_known_error": "This kind missed its lab check for levels, sites and ionisation energies, and passed it for the type of doping. The levels were measured by tunnelling in Mo and W dichalcogenides on substrates, while these sheets are free, and are themselves uncertain by 0.1 to 0.35 eV. With spin–orbit shifts added, HSE06's one-electron levels missed 21 measured depths by 0.30 eV on average (14% of the gap, against a mark of 10%), mostly by being shallower, and ordered 87% of clearly different pairs rightly. Its charge transition levels missed 12 by 0.29 eV (15%), the screened hybrid's by 0.27 (14%), and both ordered only 55% rightly. HSE06 had the measured type of doping in 24 of 26 cases, and the site, shape or spin in 10 of 14, some of them measured on thicker crystals, and two hosts' ionisation energies missed by 3% on average. Before doubtful measurements were set aside those were 25 of 29, 10 of 15 and, for three hosts, 6%. No formation energy was checked against a measurement. In r²SCAN+rVV10, and mostly in Mo and W dichalcogenides, a cell about twice as large moved formation energies and levels by 0.02 eV on average (under 1% of the mean energy or gap), though a shallow carrier's can move by 0.2. In that functional VASP repeated 49 formation energies to 0.02 eV on average (0.7% of their mean size), and 99 levels to under 0.01 eV (0.3% of the gap). In 59 cases from across this kind, a search with three times the starts found an HSE06 state that was over 0.1 eV lower (4% of a typical gap) at 10 of 195 charges, by up to 0.85 eV, though at none in a Mo or W dichalcogenide.", "definitions": "A defect counts as named while its guests stay near their sites and no other atom leaves its own by most of a bond. Other defects of the same atoms, such as swaps, weren't searched in full. Charge transition levels are thermodynamic, between the lowest shapes and spins found at each charge, and include the weakly screened energy of charging a sheet in vacuum. Of the band gaps, only the screened hybrid's and G₀W₀'s have that energy too, so a level just beyond another method's edge (a negative depth) can be inside a free sheet's gap. The screened hybrid's depths can be a few tenths of an eV too large, as its gap is mostly wider than G₀W₀'s and lacks spin–orbit coupling. A substrate or a dielectric would narrow the gap, and make donors and acceptors shallower. A carrier spreads over the cell if its mean weight on the outer half of the atoms is over 60% of that on all. A charge that is only such a carrier isn't counted, and a method that doesn't hold a charge has no value for its levels. A defect that is positive at mid-gap acts as a donor, and one that is negative as an acceptor, while a neutral one may still be a deep trap. There two charges are given where a level lies within 0.1 eV, and a neutral defect's spread carrier counts as given up. The screening length is 2π times the in-plane polarisability. One-electron levels are Kohn–Sham eigenvalues above that method's valence band, aligned by the far atoms with no charge correction. They're among the ten bands on either side of the last filled one, less those that spread over the cell. Without spin or spin–orbit coupling each holds two electrons. HSE06's solid reservoirs have r²SCAN+rVV10's cells, which are scaled to its own minimum unless they hold layers, chains or molecules. In a limit that is rich in one of the host's elements, the monolayer sets the other's, and no further compound is considered. A method in which the monolayer is unstable against its elements has no such limits. Heights count from the bent sheet, and nearest atoms are in Å from the defect's middle, with z along the normal. Moments are Hirshfeld's. A small v is a vacancy.", "notes": ["W_Te(-2) has another spin within 0.05 eV in HSE06, so its spin is undecided."], "host_values": {"lattice_constants_Å": {"HSE06": [3.512], "r²SCAN+rVV10": [3.54], "rev-vdW-DF2": [3.538]}, "bonds_in_HSE06_Å": {"Mo–Te": [2.7]}, "band_gap_eV": {"HSE06": 1.57, "screened hybrid": 1.9, "r²SCAN+rVV10": 1.17, "rev-vdW-DF2": 1.11, "r²SCAN+rVV10 with spin–orbit coupling": 1.04, "G₀W₀ from r²SCAN, on HSE06's structure": 1.67}, "valence_band_from_the_vacuum_eV": {"HSE06": -5.22, "screened hybrid": -5.4, "r²SCAN+rVV10": -5.08, "rev-vdW-DF2": -5.08, "r²SCAN+rVV10 with spin–orbit coupling": -4.95}, "static_screening_length_in_r²SCAN+rVV10_Å": 67.6, "carriers_trapped_by_the_perfect_sheet": {"about": "In the same cells and methods, the sheet with no defect was searched for a pair of holes or of electrons that traps itself, from joined atoms and broken bonds, and in HSE06 for a single carrier, from a few distortions. A positive depth means that they are lower trapped than in the band, and a negative one that the state is metastable. No barrier to trapping was calculated, and none of this was checked against a measurement.", "states": [{"carriers": "an electron", "structure_in_HSE06": "No bond is made or broken. The largest moment is 0.78 μB, on Mo.", "transition": "(0/-1)", "below_the_conduction_band_eV": {"HSE06": -0.06, "screened hybrid": 0.02}}, {"carriers": "two electrons", "structure_in_HSE06": "No bond is made or broken. The largest moment is 0.80 μB, on Mo.", "transition": "(0/-2)", "below_the_conduction_band_eV": {"HSE06": -0.33, "screened hybrid": -0.24}}]}, "formation_energy_eV_per_formula_unit": {"HSE06": -1.0, "r²SCAN+rVV10": -0.66, "rev-vdW-DF2": -0.53}}, "formation_energy_when_neutral_eV": {"from bcc W and solid Te (P3_121)": {"HSE06": 4.8, "r²SCAN+rVV10": 4.83, "rev-vdW-DF2": 4.55, "r²SCAN+rVV10 in the large cell": 4.81}, "on the two limits": "They are lower bounds, since a guest's own compounds with the host's elements may form first, which can raise them by several eV.", "Mo-rich, with W from bcc W": {"HSE06": 4.3, "r²SCAN+rVV10": 4.5, "rev-vdW-DF2": 4.28}, "Te-rich, with W from bcc W": {"HSE06": 4.8, "r²SCAN+rVV10": 4.83, "rev-vdW-DF2": 4.55}}, "charge_with_the_Fermi_level_at_mid_gap": {"HSE06": "0", "screened hybrid": "0", "r²SCAN+rVV10": "0", "rev-vdW-DF2": "0"}, "charges_stable_within_the_gap": {"HSE06": [1, 0, -1], "screened hybrid": [1, 0, -1]}, "charge_transition_levels": [{"transition": "(+2/+1)", "from_the_vacuum_eV": {"HSE06": -5.48, "screened hybrid": -5.47, "r²SCAN+rVV10": -5.51, "rev-vdW-DF2": -5.38, "r²SCAN+rVV10 with spin–orbit coupling": -5.52, "r²SCAN+rVV10 in the large cell": -5.52}, "above_the_valence_band_eV": {"HSE06": -0.26, "screened hybrid": -0.08, "r²SCAN+rVV10": -0.44, "rev-vdW-DF2": -0.29, "r²SCAN+rVV10 with spin–orbit coupling": -0.57, "r²SCAN+rVV10 in the large cell": -0.45}, "below_the_conduction_band_eV": {"HSE06": 1.83, "screened hybrid": 1.98, "r²SCAN+rVV10": 1.61, "rev-vdW-DF2": 1.4, "r²SCAN+rVV10 with spin–orbit coupling": 1.61, "r²SCAN+rVV10 in the large cell": 1.62}}, {"transition": "(+1/0)", "from_the_vacuum_eV": {"HSE06": -4.87, "screened hybrid": -4.76, "r²SCAN+rVV10": -4.85, "rev-vdW-DF2": -4.91, "r²SCAN+rVV10 with spin–orbit coupling": -4.82, "r²SCAN+rVV10 in the large cell": -4.87}, "above_the_valence_band_eV": {"HSE06": 0.34, "screened hybrid": 0.63, "r²SCAN+rVV10": 0.23, "rev-vdW-DF2": 0.17, "r²SCAN+rVV10 with spin–orbit coupling": 0.12, "r²SCAN+rVV10 in the large cell": 0.21}, "below_the_conduction_band_eV": {"HSE06": 1.23, "screened hybrid": 1.27, "r²SCAN+rVV10": 0.94, "rev-vdW-DF2": 0.93, "r²SCAN+rVV10 with spin–orbit coupling": 0.91, "r²SCAN+rVV10 in the large cell": 0.96}}, {"transition": "(0/-1)", "from_the_vacuum_eV": {"HSE06": -4.13, "screened hybrid": -4.16, "r²SCAN+rVV10": -4.19, "rev-vdW-DF2": -4.19, "r²SCAN+rVV10 with spin–orbit coupling": -4.17, "r²SCAN+rVV10 in the large cell": -4.18}, "above_the_valence_band_eV": {"HSE06": 1.09, "screened hybrid": 1.24, "r²SCAN+rVV10": 0.89, "rev-vdW-DF2": 0.89, "r²SCAN+rVV10 with spin–orbit coupling": 0.77, "r²SCAN+rVV10 in the large cell": 0.89}, "below_the_conduction_band_eV": {"HSE06": 0.48, "screened hybrid": 0.67, "r²SCAN+rVV10": 0.28, "rev-vdW-DF2": 0.22, "r²SCAN+rVV10 with spin–orbit coupling": 0.27, "r²SCAN+rVV10 in the large cell": 0.28}}, {"transition": "(-1/-2)", "from_the_vacuum_eV": {"HSE06": -3.4, "screened hybrid": -3.35, "r²SCAN+rVV10": -3.42, "rev-vdW-DF2": -3.4, "r²SCAN+rVV10 with spin–orbit coupling": -3.4, "r²SCAN+rVV10 in the large cell": -3.42}, "above_the_valence_band_eV": {"HSE06": 1.82, "screened hybrid": 2.05, "r²SCAN+rVV10": 1.66, "rev-vdW-DF2": 1.68, "r²SCAN+rVV10 with spin–orbit coupling": 1.55, "r²SCAN+rVV10 in the large cell": 1.65}, "below_the_conduction_band_eV": {"HSE06": -0.25, "screened hybrid": -0.14, "r²SCAN+rVV10": -0.49, "rev-vdW-DF2": -0.57, "r²SCAN+rVV10 with spin–orbit coupling": -0.51, "r²SCAN+rVV10 in the large cell": -0.48}, "notes_on_the_results": {"caution": ["In HSE06 and the screened hybrid the perfect sheet's own level for trapped electrons is deeper than this one or within 0.2 eV of it, so in this step the defect holds them little better, if at all."]}}], "agreement_of_the_methods": "HSE06, r²SCAN+rVV10 and rev-vdW-DF2 agree on the sign of the formation energy from the elements, and span 0.28 eV, or 6% of the largest. HSE06, screened hybrid, r²SCAN+rVV10 and rev-vdW-DF2 agree on its charge at mid-gap. From the vacuum, the 4 functionals' (+2/+1) levels span 0.13 eV, or 8% of HSE06's gap. From the vacuum, the 4 functionals' (+1/0) levels span 0.15 eV, or 10% of HSE06's gap. From the vacuum, the 4 functionals' (0/-1) levels span 0.06 eV, or 4% of HSE06's gap. From the vacuum, the 4 functionals' (-1/-2) levels span 0.07 eV, or 4% of HSE06's gap.", "states": [{"charge": 2, "method": "HSE06", "net_spin_μB": 0, "structure": "One W lies 0.25 Å inwards from a site of Te, with 3 Mo at 2.45 Å and 7 Te at 3.43 (×6) and 3.56 Å.", "Bader_charges_e": ["W +0.30"], "one_electron_levels_in_the_gap_eV": {"HSE06": ["1.00: empty, 36% on Mo, 35% on Te, 29% on W", "1.17 (×2): empty, 48% on Mo, 31% on Te, 21% on W", "1.45 (×2): empty, 72% on Mo, 19% on Te, 9% on W"], "r²SCAN+rVV10 with spin–orbit coupling": ["0.50 (×2): empty", "0.65 (×2): empty", "0.74 (×2): empty", "0.94 (×2): empty"]}, "charge_correction_eV": 2.61, "nearest_atoms": ["W 0.00 0.00 1.44", "Mo 1.62 0.94 -0.14", "Mo -1.63 0.94 -0.14", "Mo 0.00 -1.88 -0.14", "Te 3.42 -0.02 1.70", "Te -1.69 2.97 1.71", "Te 1.72 -2.95 1.70", "Te 1.69 2.97 1.70", "Te -1.73 -2.95 1.70", "Te -3.42 -0.02 1.70", "Te 0.00 0.00 -2.12"], "next_states_found": [{"higher_by_eV": {"HSE06": 0.1}, "net_spin_μB": 0, "structure": "One W lies 0.71 Å inwards from a site of Te, with 3 Mo at 2.49 Å and 7 Te at 2.77, 3.53 (×2), 3.55 (×2) and 3.57 (×2) Å."}]}, {"charge": 1, "method": "HSE06", "net_spin_μB": 1, "structure": "One W lies 0.58 Å inwards from a site of Te, with 3 Mo at 2.51 Å and 7 Te at 2.95, 3.50 (×3) and 3.52 (×3) Å.", "largest_moments_μB": ["W 0.99", "Mo -0.10", "Mo -0.10", "Mo -0.10", "Te 0.09"], "Bader_charges_e": ["W +0.33"], "one_electron_levels_in_the_gap_eV": {"HSE06": ["0.03: up, filled, 55% on W, 27% on Te, 18% on Mo", "1.27 (×2): up, empty, 55% on Mo, 26% on Te, 20% on W", "1.35 (×2): up, empty, 68% on Mo, 24% on Te, 7% on W", "1.33 (×2): down, empty, 67% on Mo, 26% on Te, 7% on W", "1.40 (×2): down, empty, 63% on Mo, 23% on Te, 14% on W"], "r²SCAN+rVV10 with spin–orbit coupling": ["0.05: filled", "0.80 (×2): empty", "0.85 (×3): empty", "0.88: empty", "0.91 (×2): empty"]}, "charge_correction_eV": 0.65, "nearest_atoms": ["W 0.00 0.00 1.14", "Mo 0.01 -2.16 -0.13", "Mo -1.87 1.09 -0.13", "Mo 1.88 1.09 -0.13", "Te 0.01 0.01 -1.81", "Te -3.45 0.01 1.77", "Te 3.46 0.01 1.77", "Te 1.73 3.01 1.77", "Te -1.72 -2.98 1.77", "Te -1.72 3.01 1.77", "Te 1.74 -2.98 1.77", "Mo -3.42 -1.97 -0.06", "Mo 3.44 -1.97 -0.06", "Mo 0.01 3.98 -0.06"], "next_states_found": [{"higher_by_eV": {"HSE06": 0.08}, "net_spin_μB": 1, "structure": "One W lies 0.74 Å inwards and 0.55 Å sideways from a site of Te, with 4 Mo at 2.46 (×2), 2.65 and 3.61 Å and 3 Te at 2.76 and 3.02 (×2) Å."}]}, {"charge": 0, "method": "HSE06", "net_spin_μB": 0, "structure": "One W lies 0.77 Å inwards and 0.69 Å sideways from a site of Te, with 4 Mo at 2.44 (×2), 2.75 and 3.49 Å and 3 Te at 2.77, 2.90 and 2.95 Å.", "Bader_charges_e": ["W +0.37"], "one_electron_levels_in_the_gap_eV": {"HSE06": ["0.19: filled, 64% on Mo, 30% on Te, 6% on W", "1.16: empty, 34% on Mo, 33% on W, 32% on Te", "1.23: empty, 62% on Mo, 19% on Te, 18% on W"], "r²SCAN+rVV10 with spin–orbit coupling": ["0.12 (×2): filled", "0.64 (×2): empty", "0.79 (×2): empty"]}, "nearest_atoms": ["W 0.00 0.00 0.95", "Mo -0.81 -1.96 -0.22", "Mo 1.34 1.66 -0.23", "Mo -2.22 1.30 0.00", "Te -0.48 0.29 -1.76", "Te 1.06 -2.59 1.74", "Te 2.80 0.41 1.76", "Te -2.19 3.31 1.76", "Te -3.96 0.25 1.75", "Mo 2.92 -1.65 -0.02", "Te 1.22 3.46 1.73", "Te -2.40 -2.77 1.74", "Te 1.20 -2.73 -1.88", "Te 3.00 0.35 -1.90"], "next_states_found": [{"higher_by_eV": {"HSE06": 0.12}, "net_spin_μB": 0, "structure": "One W lies 0.63 Å inwards and 0.54 Å sideways from a site of Te, with 4 Mo at 2.47 (×2), 2.68 and 3.65 Å and 3 Te at 2.93 and 3.03 (×2) Å. Its moments are opposed (a broken-symmetry state), so this isn't a true gap between multiplets."}, {"higher_by_eV": {"HSE06": 0.13}, "net_spin_μB": 2, "structure": "One W lies 0.64 Å inwards and 0.55 Å sideways from a site of Te, with 4 Mo at 2.47 (×2), 2.69 and 3.62 Å and 3 Te at 2.92 and 3.02 (×2) Å."}]}, {"charge": -1, "method": "HSE06", "net_spin_μB": 1, "structure": "One W lies 0.69 Å inwards and 0.69 Å sideways from a site of Te, with 4 Mo at 2.44 (×2), 2.76 and 3.51 Å and 3 Te at 2.92 Å.", "largest_moments_μB": ["W 0.85", "Mo 0.12", "Mo 0.12", "Mo -0.11", "Mo -0.11", "Mo -0.09", "Te 0.07"], "Bader_charges_e": ["W +0.30"], "one_electron_levels_in_the_gap_eV": {"HSE06": ["0.35: up, filled, 63% on Mo, 29% on Te, 9% on W", "0.51: up, filled, 42% on W, 34% on Te, 24% on Mo", "1.33: up, empty, 67% on Mo, 19% on Te, 14% on W", "0.32: down, filled, 64% on Mo, 29% on Te, 7% on W", "1.43: down, empty, 75% on Mo, 17% on Te, 8% on W"], "r²SCAN+rVV10 with spin–orbit coupling": ["0.25 (×2): filled", "0.40: filled", "0.87: empty"]}, "charge_correction_eV": 0.64, "nearest_atoms": ["W 0.00 0.00 1.04", "Mo 0.78 -1.94 -0.21", "Mo -1.29 1.64 -0.21", "Mo 2.21 1.28 -0.03", "Te 0.48 0.28 -1.82", "Te -1.06 -2.62 1.77", "Te -2.80 0.39 1.77", "Te 3.95 0.25 1.75", "Te 2.20 3.29 1.75", "Mo -2.90 -1.68 -0.01", "Te -1.20 3.46 1.74", "Te 2.40 -2.76 1.74", "Te -1.20 -2.73 -1.87", "Te -2.97 0.33 -1.87"], "next_states_found": [{"higher_by_eV": {"HSE06": 0.3}, "net_spin_μB": 3, "structure": "One W lies 0.64 Å inwards and 0.60 Å sideways from a site of Te, with 4 Mo at 2.49 (×2), 2.75 and 3.58 Å and 3 Te at 2.90 and 2.96 (×2) Å."}]}, {"charge": -2, "method": "HSE06", "net_spin_μB": 2, "structure": "One W lies 0.68 Å inwards and 0.65 Å sideways from a site of Te, with 4 Mo at 2.44 (×2), 2.75 and 3.65 Å and 3 Te at 2.91 (×2) and 2.92 Å.", "largest_moments_μB": ["W 1.09", "Mo 0.80", "Mo 0.29", "Mo 0.29", "Mo -0.20", "Mo -0.20", "Mo -0.20"], "Bader_charges_e": ["W +0.30"], "one_electron_levels_in_the_gap_eV": {"HSE06": ["0.40: up, filled, 61% on Mo, 30% on Te, 9% on W", "0.63: up, filled, 41% on W, 33% on Te, 26% on Mo", "0.71: up, filled, 59% on Mo, 25% on Te, 16% on W", "0.13 (×2): down, filled, 60% on Mo, 30% on Te, 10% on W", "0.37: down, filled, 62% on Mo, 32% on Te, 6% on W"], "r²SCAN+rVV10 with spin–orbit coupling": ["0.01: filled", "0.29 (×2): filled", "0.50: filled", "0.66: filled"]}, "charge_correction_eV": 2.59, "nearest_atoms": ["W 0.00 0.00 1.04", "Mo -0.80 -1.93 -0.21", "Mo 1.27 1.66 -0.21", "Mo -2.20 1.27 -0.03", "Te -0.46 0.27 -1.82", "Te 1.09 -2.61 1.74", "Te 2.81 0.37 1.74", "Te -2.17 3.28 1.74", "Te -3.93 0.24 1.74", "Te 1.22 3.45 1.75", "Te -2.38 -2.78 1.75", "Mo 3.03 -1.75 -0.01", "Te 1.22 -2.73 -1.84", "Te 2.97 0.31 -1.84"], "next_states_found": [{"higher_by_eV": {"HSE06": 0.03}, "net_spin_μB": 0, "structure": "One W lies 0.67 Å inwards and 0.61 Å sideways from a site of Te, with 4 Mo at 2.44 (×2), 2.72 and 3.74 Å and 3 Te at 2.93 Å. Its moments are opposed (a broken-symmetry state), so this isn't a true gap between multiplets."}]}], "lowest_neutral_shapes_of_the_search": [{"method": "r²SCAN+rVV10, roughly, in the small cell", "above_the_lowest_eV": 0.0, "net_spin_μB": 0, "structure": "One W lies 0.75 Å inwards and 0.67 Å sideways from a site of Te, with 4 Mo at 2.44 (×2), 2.72 and 3.59 Å and 3 Te at 2.79, 2.94 and 3.00 Å."}, {"method": "r²SCAN+rVV10, roughly, in the small cell", "above_the_lowest_eV": 0.17, "net_spin_μB": 2, "structure": "One W lies 0.63 Å inwards and 0.40 Å sideways from a site of Te, with 4 Mo at 2.52 (×2), 2.65 and 3.68 Å and 5 Te at 2.88, 3.17 (×2) and 3.58 (×2) Å."}, {"method": "r²SCAN+rVV10, roughly, in the small cell", "above_the_lowest_eV": 1.97, "net_spin_μB": 2, "structure": "One Mo lies 0.69 Å along the normal and 1.18 Å sideways from a site of Mo, with 1 W at 2.51 Å, 5 Te at 2.71 (×2), 2.80, 2.83 and 2.94 Å and 2 Mo at 2.95 and 3.06 Å. From it, that site's other neighbours are 1 Te at 4.36 Å. One W lies 0.57 Å inwards and 0.99 Å sideways from a site of Te, with 4 Mo at 2.50 (×2), 2.55 and 3.32 Å and 4 Te at 2.77, 2.80, 2.88 and 3.53 Å. Those two sites are 2.72 Å apart. Of the host's atoms, these have drawn together: Mo–Mo from 3.54 to 3.10 Å and Mo–Mo from 3.54 to 3.13 Å."}], "run_times": ["r²SCAN+rVV10 single point in our DFT code (36 atoms): 14 s on 4 vCPUs (AMD EPYC).", "r²SCAN+rVV10 rough relaxations of the search, up to eight in turn, in our DFT code, 20 runs (36 atoms): 87 to 1,920 s each on 4 vCPUs (AMD EPYC 9755).", "relaxations with a learned potential, and not DFT (36 atoms): 3 s on one shared H100.", "relaxations with the learned potential PET-MAD, and not DFT (36 atoms): 63 s on 16 vCPUs (Intel Xeon).", "r²SCAN+rVV10 single point in our DFT code, 7 runs (108 atoms): 43 to 237 s each on 16 vCPUs (AMD EPYC, AMD EPYC 9755, Intel Xeon 6975P-C, Intel Xeon Platinum 8488C).", "r²SCAN+rVV10 relaxation in our DFT code, 11 runs (108 atoms): 121 to 603 s each on 16 vCPUs (AMD EPYC 9755, Intel Xeon 6975P-C, Intel Xeon Platinum 8259CL, Intel Xeon Platinum 8375C, Intel Xeon Platinum 8488C).", "HSE06 single point in our DFT code (108 atoms): 14 s on one H100.", "HSE06 relaxation in our DFT code, 18 runs (108 atoms): 15 to 38 s each on one H100.", "HSE06 search for a lower electronic state in our DFT code, 7 runs (108 atoms): 44 to 89 s each on one H100.", "r²SCAN+rVV10 search for a lower electronic state in our DFT code, 6 runs (108 atoms): 477 to 923 s each on 16 vCPUs (AMD EPYC 9755, Intel Xeon 6975P-C, Intel Xeon Platinum 8488C).", "screened hybrid single point in our DFT code (108 atoms): 31 s on one H200.", "screened hybrid single point with a search for a lower electronic state in our DFT code, 5 runs (108 atoms): 50 to 183 s each on one H100.", "rev-vdW-DF2 single point in our DFT code (108 atoms): 26 s on 16 vCPUs (AMD EPYC).", "rev-vdW-DF2 relaxation with a search for a lower electronic state in our DFT code, 5 runs (108 atoms): 105 to 390 s each on 16 vCPUs (AMD EPYC 9755, Intel Xeon 6975P-C).", "r²SCAN+rVV10 spin–orbit single point in our DFT code (108 atoms): 15 s on one H200.", "r²SCAN+rVV10 spin–orbit single point with a search for a lower electronic state in our DFT code, 5 runs (108 atoms): 25 to 63 s each on one H100.", "r²SCAN+rVV10 single point in our DFT code (243 atoms): 141 s on 32 vCPUs (AMD EPYC).", "r²SCAN+rVV10 relaxation in our DFT code, 5 runs (243 atoms): 28 to 48 s each on one H100."]}